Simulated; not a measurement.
{"formula": "ScTiAu4Ga2", "space_group": "P4/mmm", "property": "electric field gradients and quadrupole couplings", "method": {"name": "r²SCAN", "program": "dft", "known_error": "These runs use's own PAW data, which differ from the ground state's."}, "notes": ["The gradients are for atoms at rest. Vzz is the tensor's principal value of largest size. A coupling is the size of eQVzz/h, for the isotope's tabulated quadrupole moment Q (Stone, IAEA, INDC(NDS)-0833, 2021). A site's number counts its element's sites in the structure's order.", "Spin–orbit coupling is left out, which can move the gradients at and beside Au. In our tests it moved some heavy elements' by next to nothing, and Bi's in Bi₂Se₃ by over half."], "caution": "Some of these results are doubtful; see the notes after them.", "structure": {"cell": {"a": 4.579, "c": 6.527}, "sites": [["Sc", "1a", 0, 0, 0], ["Ti", "1d", 0.5, 0.5, 0.5], ["Au", "4i", 0, 0.5, 0.2592], ["Ga", "1b", 0, 0, 0.5], ["Ga", "1c", 0.5, 0.5, 0]], "relaxed_in": "r²SCAN", "starting_structure": "a calculated one from the Open Quantum Materials Database"}, "values": {"sites": {"Sc": {"Vzz_1e21_V_per_m2": -0.05, "asymmetry": 0.0, "isotope": "45Sc", "quadrupole_coupling_size_MHz": 0.255, "highest_NQR_line_MHz": 0.055}, "Ti": {"Vzz_1e21_V_per_m2": 0.11, "asymmetry": 0.0, "isotope": "49Ti", "quadrupole_coupling_size_MHz": 0.68, "highest_NQR_line_MHz": 0.146}, "Au": {"Vzz_1e21_V_per_m2": -1.06, "asymmetry": 0.99, "isotope": "197Au", "quadrupole_coupling_size_MHz": 14.1, "highest_NQR_line_MHz": 8.12}, "Ga1": {"Vzz_1e21_V_per_m2": 0.23, "asymmetry": 0.0, "isotope": "69Ga", "quadrupole_coupling_size_MHz": 0.966, "highest_NQR_line_MHz": 0.483}, "Ga2": {"Vzz_1e21_V_per_m2": 0.51, "asymmetry": 0.0, "isotope": "69Ga", "quadrupole_coupling_size_MHz": 2.09, "highest_NQR_line_MHz": 1.05}}}, "ground_state": {"method": "r²SCAN", "program": "dft", "energy_above_hull_meV_per_atom": 82, "magnetic_order": "none"}, "notes_on_the_results": {"notes": ["By Löwdin's projections in the DFT code, Au's d orbitals hold 9.60 electrons, and dxy + dx²−y² − (dxz + dyz)/2 − dz² is +0.01, with z along the axis of Vzz. These counts move charge from anions to cations, so they compare only between sites with like neighbours, and to about 0.03 electron. A positive imbalance makes Vzz more positive, but uneven p orbitals, which aren't counted, often outweigh it.", "The gradient at Au is less sure than the known error says. Those of linear gold(I) were 11 to 38% too small, and those of square-planar gold(III) up to 1.9 mm/s off, most of all where the measured one is near zero.", "At Sc, Ti, Ga1 and Ga2, a coarser mesh of k-points may change the gradient by up to a quarter, or by 0.04 × 10²¹ V/m² where it is small.", "Where the asymmetry is near 1, Vzz's sign and axis say little."]}, "run_times": {"this_property": ["r²SCAN single point with electric field gradients (8 atoms, 2,916 k-points): 76 s on 4 vCPUs (Intel Xeon).", "r²SCAN single point with electric field gradients on a coarser k-mesh as a check (8 atoms, 1,372 k-points): 28 s on 4 vCPUs (Intel Xeon).", "r²SCAN single point (8 atoms, 640 k-points): 24 s on 4 vCPUs (AMD EPYC).", "Together these used 8.5 vCPU-minutes."]}}